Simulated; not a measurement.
{"formula": "Sr2GaSnBi", "space_group": "Pmmn", "property": "orbital make-up of the electronic states", "method": {"name": "r²SCAN+rVV10, with Löwdin's projections of the states", "program": "our DFT code", "known_error": "In our tests on 61 crystals, our DFT code and VASP agreed within 0.05 eV on a centre and 1 point on a share nine times in ten, but another choice of orbitals often changes a share by 10 to 60% of itself, and typically moves a centre by 0.1 eV, or by 0.3 for an early metal's d and 0.7 for a metal's p."}, "notes": ["Our DFT code projects the states on free atoms' orbitals, made orthogonal by Löwdin's method, and our own script averages over energy, so counts and shares are approximate.", "A shell's centre is the mean energy of the middle 80% of its filled states, over all its element's atoms, and its marks are the means around their 10% and 90% points. Its count includes its share of the bonds, so a formally empty shell has one too.", "Energies are from the Fermi level, and states are counted down to −17 eV. A shell may have gaps between its marks, so its centre is a mean and needn't be a level. Weight in a distant band can pull a mark far out, and the centre too.", "Densities of states are of both spins, and are converged to about 5%, except beside narrow peaks and in dips. Those at the Fermi level are averaged over about 0.1 eV, so beside a steep edge they take in its tail.", "The rest of the states lies in shells that aren't named, such as most elements' outer s, or in no orbital, as between the atoms. Most metals' empty p shells aren't projected on, so their neighbours' counts and shares take in part of that weight.", "The empty d shell of Sr is projected on for the shares, and not for the counts.", "The d shell of Sr is wide enough to take in part of the neighbours' states, so its weight at the Fermi level can be too high.", "These states are calculated without spin–orbit coupling, which would split Bi 6p and Sn 5p."], "values": {"filled_shells": {"Ga 4s": {"electrons_per_atom": 1.2, "centre_eV": -6.68, "lower_mark_eV": -9.7, "upper_mark_eV": -4.0}, "Ga 4p": {"electrons_per_atom": 2.3, "centre_eV": null, "lower_mark_eV": null, "upper_mark_eV": -1.1}, "Sn 5s": {"electrons_per_atom": 1.5, "centre_eV": -7.13, "lower_mark_eV": -8.7, "upper_mark_eV": -3.2}, "Sn 5p": {"electrons_per_atom": 3.4, "centre_eV": -1.84, "lower_mark_eV": -5.0, "upper_mark_eV": -0.6}, "Bi 6s": {"electrons_per_atom": 1.7, "centre_eV": -10.66, "lower_mark_eV": -10.9, "upper_mark_eV": -8.0}, "Bi 6p": {"electrons_per_atom": 4.4, "centre_eV": -1.79, "lower_mark_eV": -3.6, "upper_mark_eV": -0.6}}, "states_at_the_fermi_level_per_eV_per_atom": 0.2, "mean_states_per_eV_per_atom_in_ranges_from_the_fermi_level": {"−1.5 to 0 eV": 0.56, "−0.3 to 0 eV": 0.16, "0 to 0.3 eV": 0.25, "0 to 1.5 eV": 0.38}, "shares_at_the_fermi_level_percent": {"Sr 4d": 31, "Ga 4p": 29, "Bi 6p": 25, "Sn 5p": 10, "Sn 5s": 1, "Ga 4s": 1, "the rest": 3}, "states_at_the_fermi_level_per_eV_per_atom_of_its_element": {"Sr 4d": 0.15, "Ga 4s": 0.006, "Ga 4p": 0.29, "Sn 5s": 0.009, "Sn 5p": 0.098, "Bi 6s": 0.001, "Bi 6p": 0.25}}, "structure": {"origin_choice": 2, "cell": {"a": 4.555, "b": 8.791, "c": 8.221}, "sites": [["Sr", "4e", 0.25, 0.4994, 0.237], ["Ga", "2a", 0.25, 0.25, 0.5855], ["Sn", "2b", 0.25, 0.75, 0.5884], ["Bi", "2a", 0.25, 0.25, 0.9175]], "relaxed_in": "r²SCAN+rVV10", "starting_structure": "a calculated one from the Alexandria database"}, "ground_state": {"method": "r²SCAN+rVV10", "program": "our DFT code", "energy_above_hull_meV_per_atom": 67, "magnetic_order": "none"}, "notes_on_the_results": {"notes": ["Part of Ga 4p lies far down, among the s bands, which pull its lower mark down to −8.5 eV, and can pull its centre too, which comes out at −3.13 eV, so neither is given as a value.", "Within 1.5 eV of the Fermi level the density of states, per eV and atom and averaged over about 0.1 eV, is highest (0.91) at −1.15 eV. Within 1.5 eV of the Fermi level it is lowest (0.15) at −0.15 eV.", "The remaining notes are on the crystal's structure and ground state.", "Spin–orbit coupling takes the ground state's density of states at the Fermi level from 0.20 to 0.25 per eV per atom."]}, "run_times": {"this_property": ["Our DFT code, r²SCAN+rVV10 single point with density of states, 2 runs (10 atoms, 160 k-points, 960-point k-mesh for the density of states): 39 to 42 s each on 16 vCPUs (AMD EPYC).", "Of these, the runs added for the analysis of the shells (methods run: r²SCAN+rVV10) used 11 vCPU-minutes.", "Of these, the runs added for the analysis of the Fermi level (methods run: r²SCAN+rVV10) used 10 vCPU-minutes.", "A calculation may also rest on runs that weren't added for it."]}}